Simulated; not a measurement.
{"formula": "SrAg3Au9", "space_group": "C2/m", "property": "Mössbauer parameters", "of": {"nucleus": "197Au"}, "method": {"name": "r²SCAN", "program": "dft", "known_error": "Those of linear gold(I) were 11 to 38% too small, and those of square-planar gold(III) up to 1.9 mm/s off, most of all where the measured one is near zero."}, "notes": ["Spin–orbit coupling is left out, which can move the gradients at and beside Au. In our tests it moved some heavy elements' by next to nothing, and Bi's in Bi₂Se₃ by over half.", "Where the asymmetry is near 1, the signs and Vzz's axis say little."], "values": {"sites": {"Au1": {"isomer_shift_mm_per_s": null, "quadrupole_splitting_mm_per_s": 1.91, "Vzz_1e21_V_per_m2": 16.0, "asymmetry": 0.9, "Vzz_axis": "at 71° to its shortest bond (to Au)"}, "Au2": {"isomer_shift_mm_per_s": null, "quadrupole_splitting_mm_per_s": -2.02, "Vzz_1e21_V_per_m2": -19.0, "asymmetry": 0.16, "Vzz_axis": "at 27° to its shortest bond (to Ag)"}, "Au3": {"isomer_shift_mm_per_s": null, "quadrupole_splitting_mm_per_s": -1.19, "Vzz_1e21_V_per_m2": -10.1, "asymmetry": 0.85, "Vzz_axis": "at 88° to its shortest bond (to Au)"}}}, "structure": {"cell": {"a": 5.639, "b": 13.335, "c": 7.243, "beta": 112.8}, "sites": [["Sr", "2a", 0, 0, 0], ["Ag", "2c", 0, 0, 0.5], ["Ag", "4e", 0.25, 0.25, 0], ["Au", "2d", 0, 0.5, 0.5], ["Au", "8j", 0.1082, 0.3908, 0.2172], ["Au", "8j", 0.1694, 0.175, 0.3475]], "relaxed_in": "r²SCAN", "starting_structure": "a calculated one from the Alexandria database"}, "ground_state": {"method": "r²SCAN", "program": "dft", "energy_above_hull_meV_per_atom": 54, "magnetic_order": "none"}, "notes_on_the_results": {"notes": ["The parameters are for atoms at rest. Velocities are for the γ ray of 77.3 keV. The splitting has the sign of eQVzz, for the ground level's tabulated quadrupole moment Q of +547 mb (Stone, IAEA, INDC(NDS)-0833, 2021). A site's number counts its element's sites in the structure's order.", "At Au1 the isomer shift comes out as +0.62 mm/s.", "At Au2 the isomer shift comes out as +1.14 mm/s.", "At Au3 the isomer shift comes out as +0.99 mm/s.", "By Löwdin's projections in the DFT code, Au1's d orbitals hold 9.74 electrons, and dxy + dx²−y² − (dxz + dyz)/2 − dz² is −0.02, with z along the axis of Vzz; Au2's d orbitals hold 9.77 electrons, and dxy + dx²−y² − (dxz + dyz)/2 − dz² is +0.03, with z along the axis of Vzz; Au3's d orbitals hold 9.81 electrons, and dxy + dx²−y² − (dxz + dyz)/2 − dz² is +0.01, with z along the axis of Vzz. These counts move charge from anions to cations, so they compare only between sites with like neighbours, and to about 0.03 electron. A positive imbalance makes Vzz more positive, but uneven p orbitals, which aren't counted, often outweigh it.", "The isomer shift is against a source in Pt, from the density at the nucleus by a straight line that is fitted to the measured shifts of 12 sites. It misses those by nearly a fifth of their range, so the shift isn't given as a value."]}, "run_times": {"this_property": ["r²SCAN single point with electric field gradients (13 atoms, 756 k-points): 65 s on 16 vCPUs (Intel Xeon).", "r²SCAN single point with electric field gradients on a coarser k-mesh as a check (13 atoms, 420 k-points): 3.3 min on 4 vCPUs (Intel Xeon).", "r²SCAN single point (13 atoms, 420 k-points): 51 s on 16 vCPUs (Intel Xeon).", "Together these used 44 vCPU-minutes."]}}